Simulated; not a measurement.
{"property": "capture of carriers at a defect's level", "host": "rock-salt MgO", "formula": "MgO", "space_group": "Fm-3m", "defect": "Ga on a site of Mg", "symbol": "Ga_Mg", "level": "(+1/0)", "series": ["Capture at the levels of Ga_Mg in rock-salt MgO", "Capture at the (+1/0) level of Ga_Mg in rock-salt MgO, alone and with a neighbouring defect", "Capture at the (+1/0) level of defects on a site of Mg in rock-salt MgO", "Capture at the (+1/0) level of Ga on a cation's site, in several hosts"], "method": "Every value is calculated by DFT, and not measured, in our plane-wave PAW DFT code. Each is under its method's name: the screened hybrid HSE06; DD-r²SCAN, which is r²SCAN with a share of 1/ε∞ = 0.333 of unscreened exact exchange; the middle-range hybrid HISS; or plain r²SCAN, whose gap is too narrow. The cell has 160 sites, on r²SCAN's lattice, with one mean-value k-point and smooth cutoffs centred on 510 eV (HSE06 and HISS) and 540 eV (DD-r²SCAN and r²SCAN). Each charge's start came from a search of many sites, shapes and spins in r²SCAN and HSE06, on an earlier build. HSE06 relaxed those starts. To find two states that a downhill path joins, one charge's structure is then given the other charge and relaxed. Each method relaxed both states at those spins, and followed each along the line through the minima, with closed shells kept unpolarised. Lower electronic states were searched for at both minima's structures, and not at the other points. The points take a looser SCF tolerance than the default, which moved a test's energy by under 0.2 meV. Where the carrier leaves its orbital on the defect, the difference of the two curves is extended as a straight line. Levels have Kumagai and Oba's correction (Phys. Rev. B 89, 195205), and count from that method's own band edges. The ions beyond the cell are added, as a second vibration that a point charge displaces, to the relaxation energies, Huang–Rhys factors, light, barriers and cross-sections. Cross-sections follow Alkauskas, Yan and Van de Walle (Phys. Rev. B 90, 075202), on each method's anharmonic curves. All take HSE06's electron–phonon coupling with the bands within 26 meV of the edge, uncorrected for the cell's charge, and a point charge's Sommerfeld factor at HSE06's harmonic mean mass. That analysis is by our own code. There is no spin–orbit coupling, dispersion term, vibrational entropy or narrowing of the gap by vibrations.", "lab_check": {"result": "This kind missed most of the marks that were set before it was compared with measurements. Only its levels passed. The figures are HSE06's, mostly for Si, Ge and GaN, and no gate oxide or silicon nitride was checked.", "levels": "Passed in HSE06 and DD-r²SCAN, and missed in the other two. 55 of 57 were found, and missed by 0.13 eV on average (10% of the gap), and by up to 0.67. DD-r²SCAN's missed by 0.13, HISS's by 0.18 and r²SCAN's by 0.28. Differences within a host missed by 0.14 eV, which is 90% of their mean size, though those over 0.2 eV had the right sign in 93% of pairs. The only three in oxides (Ga₂O₃ and ZnO) were all about 0.4 eV too shallow (34 to 71% of their depth). HSE06's gaps of GaN and AlN are 8% too narrow, and the other hybrids' 5 to 16% too wide. Oxides' gaps may be further off.", "relaxation_energies": "Missed. 20 were too large by 0.17 eV on average (53% of the measured mean), as an offset and not a factor, and the other hybrids' were larger still. In GaN about 0.07 eV of that comes from how the measured ones are defined. Changes within a host were good to 28%, and those over 0.1 eV had the right sign in 96% of pairs. Ten phonon energies were 37% too low, largely as they leave out the ions beyond the cell.", "light": "Missed. All 16 energies were too low, by 0.45 eV on average (17%; DD-r²SCAN's missed by 12% and HISS's by 11%) and by up to 1.3 in ZnO, though changes over 0.2 eV within a host all had the right sign. Ten widths in GaN were within 11% on average, but their order was unreliable.", "cross_sections": "Missed badly. 30 of 44 got a value. The 16 that release under three times their relaxation energy were off by a median factor of 10, and by up to 10⁵. The other 14 were off by a median factor of about 6,000, and by up to 10¹⁰ or more, nearly all too low, as were all 7 at attractive centres.", "barriers": "Missed. The cross-sections' own had a value for only 11, which missed by 0.02 eV on average, or as much as their size. Of the 16 classical barriers on the curves, 8 were under 0.1 eV, and the rest were 0.12 to 2.3 eV. So a high barrier or a small cross-section here doesn't show that the real capture is slow."}, "known_error": "A random sample, of 69 levels of 25 defects, was repeated in HSE06 in a cell about twice as large, at one k-point. In gaps over 2 eV the levels moved by 0.3% of the gap on average, the relaxation energies by 1.5% of their mean and the barriers by 5% of theirs. In narrower gaps those were 1.3%, 7% and 27%, the last mostly in a few cases. Cross-sections typically moved under twofold, but at worst by over 10⁵ (in Ge). By the later, fuller set of those repeats, about one in nine distances between the minima, and one in seven Huang–Rhys factors, moved by 10% or more. Searching 26 crossings in all coordinates changed their barriers by about 20% of their mean, and lowered 5 by over 0.1 eV. In a small cell, VASP's HSE06 repeated 172 sums of the two relaxation energies to 0.3% of their mean in the wider gaps, and to 0.5% in the narrower. In one more it ended in another electronic state, and was 55% higher. A barrier that rests on an extended curve is rough. Searching 61 defects again, with three times the random moves, found a lower state at 7 of their 183 stable charges (4%).", "definitions": "Q is the mass-weighted distance along the straight line from the higher charge's minimum (x = 0) to the lower's (x = 1). A charge's relaxation energy is its energy at the other's structure above its own minimum. Its phonon energy is from the cell's curvature along Q about that minimum, and its Huang–Rhys factor counts the phonons in its relaxation. A barrier on the curves is the least classical energy at which the two states meet, with the carrier at its band's edge. Tunnelling or a crossing off the line can make a real activation energy far lower, and a repulsive centre's field adds to it. Marcus's is (released − λ)²/4λ, for the mean relaxation energy λ, where the two are within twofold. A capture is inverted if it releases more than the final charge's relaxation energy. Light's energies are vertical ones, between the level and that band's edge. They're given where they lie in the gap and both charges keep the carrier on the defect, and don't show that it glows. A width is at half height, for a Gaussian. It takes one vibration along the line for all those in the cell, and so is narrower than they would give wherever soft and stiff ones both take part. A cross-section is for direct capture by many phonons alone, into one final structure, and is the coefficient over √(3kT/m), with the density-of-states mass. It leaves out capture through excited or hydrogen-like states, other vibrations, Auger capture and light, so a real one can be far larger. The carrier is taken to be in its band, though many oxides trap holes by themselves. A host's atom between the sites, with an empty site beside it, has sometimes just swung aside by about 1 Å, with its bonds whole. A small v is a vacancy.", "notes_with_values_in_HSE06_unless_they_name_another_method": ["Some of these results are doubtful; see the notes after them."], "band_gap_eV": {"HSE06": 6.54, "DD-r²SCAN": 8.62, "HISS": 7.81, "r²SCAN": 5.69}, "level_above_valence_band_eV": {"HSE06": 5.92, "DD-r²SCAN": 7.31, "HISS": 6.82, "r²SCAN": 5.1}, "distance_between_the_minima_u½Å": {"HSE06": 1.6, "DD-r²SCAN": 1.68, "HISS": 1.69, "r²SCAN": 1.57}, "longest_move_of_an_atom_Å": {"HSE06": 0.16, "DD-r²SCAN": 0.17, "HISS": 0.17, "r²SCAN": 0.15}, "part_of_each_relaxation_energy_from_ions_beyond_the_cell_eV": 0.42, "states": [{"charge": 1, "net_spin_μB": 0, "structure_in_HSE06": "One Ga lies on a 6-fold site of Mg, with 6 O at 2.02 Å.", "relaxation_energy_eV": {"HSE06": 1.82, "DD-r²SCAN": 2.02, "HISS": 2.06, "r²SCAN": 1.75}, "phonon_energy_meV": {"HSE06": 71, "DD-r²SCAN": 73, "HISS": 73, "r²SCAN": 71}, "Huang_Rhys_factor": {"HSE06": 24.0, "DD-r²SCAN": 27.0, "HISS": 27.0, "r²SCAN": 24.0}}, {"charge": 0, "net_spin_μB": 1, "structure_in_HSE06": "One Ga lies on a 6-fold site of Mg, with 6 O at 2.18 Å.", "relaxation_is_a_rough_one_from_an_extended_curve_in": "HSE06, DD-r²SCAN, HISS and r²SCAN", "relaxation_energy_eV": {"HSE06": 1.46, "DD-r²SCAN": 1.79, "HISS": 1.86, "r²SCAN": 1.37}, "phonon_energy_meV": {"HSE06": 64, "DD-r²SCAN": 67, "HISS": 68, "r²SCAN": 62}, "Huang_Rhys_factor": {"HSE06": 21.0, "DD-r²SCAN": 25.0, "HISS": 26.0, "r²SCAN": 20.0}}], "electron_capture": {"reaction": "Ga_Mg(+1) + e⁻ → Ga_Mg(0)", "centre": "attractive", "energy_released_eV": {"HSE06": 0.62, "DD-r²SCAN": 1.31, "HISS": 0.99, "r²SCAN": 0.59}, "barrier_rests_on_an_extended_curve_in": "HSE06, DD-r²SCAN, HISS and r²SCAN", "barrier_on_the_curves_eV": {"DD-r²SCAN": 0.04}, "Marcus's_barrier_eV": {"HSE06": 0.16, "DD-r²SCAN": 0.05, "HISS": 0.12, "r²SCAN": 0.15}, "absorbed_light_that_frees_the_carrier_eV": {"HSE06": 2.44, "DD-r²SCAN": 3.34, "HISS": 3.05, "r²SCAN": 2.34}, "doubts_on_the_cross_section": "A value over 1.2e-13 cm² passes what s-wave scattering allows at 300 K, so it only shows that the capture is very fast.", "direct_multiphonon_cross_section_at_300_K_cm²": {"HSE06": 9.8e-14, "DD-r²SCAN": 2.3e-12, "HISS": 2.3e-13, "r²SCAN": 1.4e-13}, "its_range_among_the_hybrids_in_decades": 1.4, "in_HSE06": {"coupling_eV_per_u½Å": 0.54, "coupling_taken_at": "Ga_Mg(0)", "Sommerfeld_factor_at_300_K": 9.9, "coefficient_at_300_K_cm³_per_s": 1.9e-06, "cross_section_cm²": {"150 K": 1.1e-13, "450 K": 1.3e-13}, "its_activation_energy_near_300_K_eV": 0.01}}, "hole_capture": {"reaction": "Ga_Mg(0) + h⁺ → Ga_Mg(+1)", "centre": "neutral", "energy_released_eV": {"HSE06": 5.92, "DD-r²SCAN": 7.31, "HISS": 6.82, "r²SCAN": 5.1}, "barrier_on_the_curves_eV": {"HSE06": "over 2.5", "DD-r²SCAN": "over 2.5", "HISS": "over 2.5"}, "Marcus's_barrier_eV": {"HSE06": "over 2.5", "DD-r²SCAN": "over 2.5", "HISS": "over 2.5", "r²SCAN": 2.01}, "emitted_light_eV": {"HSE06": 4.1, "DD-r²SCAN": 5.28, "HISS": 4.76, "r²SCAN": 3.35}, "its_width_at_0_K_eV": {"HSE06": 0.85, "DD-r²SCAN": 0.89, "HISS": 0.89, "r²SCAN": 0.84}, "doubts_on_the_cross_section": "In HSE06 the capture releases over three times its relaxation energy, where one vibration gives far too little, and other routes usually take over. The coupling along the line is very weak, as it is where symmetry forbids it, so other vibrations, or a band just past the edge, may carry the capture.", "direct_multiphonon_cross_section_at_300_K_cm²": {"HSE06": "under 1e-24", "DD-r²SCAN": "under 1e-24", "HISS": "under 1e-24", "r²SCAN": "under 1e-24"}, "in_HSE06": {"coupling_eV_per_u½Å": 0.0017, "coupling_taken_at": "Ga_Mg(0)", "Sommerfeld_factor_at_300_K": 1.0}}, "agreement_between_methods": {"the_level_lies": {"in the gap's upper half": "HSE06, DD-r²SCAN, HISS and r²SCAN"}, "the_lower_barrier_on_the_curves_is": {"the electron's": "HSE06, DD-r²SCAN, HISS and r²SCAN"}, "the_electron's_capture_is": {"not inverted": "HSE06, DD-r²SCAN, HISS and r²SCAN"}, "the_hole's_capture_is": {"inverted": "HSE06, DD-r²SCAN, HISS and r²SCAN"}, "range_of_λ_among_the_hybrids_as_percent_of_its_mean": 18}, "atoms_in_HSE06": {"orbital_that_takes_the_carrier": "By Löwdin's projections at x = 0.5 and one k-point, which can make like atoms differ, it has 35% on Ga1 (mostly s), and 7% on the half of the atoms that is furthest from the defect.", "bonds_and_near_distances_that_change_most_Å_from_+1_to_0": ["O6–Ga1 2.025 → 2.181", "O2–Ga1 2.024 → 2.180", "O4–Ga1 2.024 → 2.179", "O3–Ga1 2.024 → 2.179", "O1–Ga1 2.024 → 2.178", "O5–Ga1 2.024 → 2.177"], "columns": "atom | place at x = 0, in Å from the defect's middle | move to x = 1, in Å | moments at x = 0 and 1, in μB | Bader charges likewise", "nearest_atoms": ["Ga1 | 0.00 0.00 0.00 | 0.00 0.00 0.00 | 0.00 0.35 | 1.97 1.38", "O1 | 0.00 0.00 -2.02 | 0.00 0.00 -0.15 | 0.00 0.08 | -1.64 -1.67", "O2 | 0.00 0.00 2.02 | 0.00 0.00 0.16 | 0.00 0.08 | -1.64 -1.67", "O3 | -2.02 0.00 0.00 | -0.15 0.00 0.00 | 0.00 0.08 | -1.64 -1.67", "O4 | 2.02 0.00 0.00 | 0.15 0.00 0.00 | 0.00 0.08 | -1.64 -1.67", "O5 | 0.00 2.02 0.00 | 0.00 0.15 0.00 | 0.00 0.08 | -1.64 -1.67", "O6 | 0.00 -2.02 0.00 | 0.00 -0.16 0.00 | 0.00 0.08 | -1.64 -1.67"]}, "curves_in_HSE06": {"columns": "x | Q in u½Å | the cell's energy in eV above its own minimum, of Ga_Mg(+1) | of Ga_Mg(0). Brackets mark a point that the curve leaves out, as one charge's electrons are changing their state there or before it, and a dash one that wasn't obtained.", "points": ["-1.19 | -1.90 | 2.623 | (3.358)", "-0.90 | -1.43 | 1.419 | (2.166)", "-0.61 | -0.97 | 0.616 | (1.365)", "-0.31 | -0.49 | 0.152 | (0.878)", "0.00 | 0.00 | 0.000 | (0.622)", "0.25 | 0.40 | 0.094 | (0.465)", "0.50 | 0.80 | 0.366 | 0.259", "0.75 | 1.20 | 0.804 | 0.073", "1.00 | 1.60 | 1.399 | 0.000", "1.35 | 2.16 | 2.498 | 0.165", "1.67 | 2.66 | 3.729 | 0.610", "2.00 | 3.20 | 5.297 | 1.408", "2.35 | 3.75 | 7.217 | 2.612"]}, "host_crystal": {"primitive_cell_Å": ["2.1019 -2.1019 0.0000", "-2.1019 0.0000 -2.1019", "2.1019 2.1019 0.0000"], "supercell_matrix": [[1, 4, 5], [-1, -2, 3], [3, -2, -1]], "nearest_image_Å": 12.6, "means_over_directions_in_r²SCAN": {"optical_permittivity": 3.01, "static_permittivity": 9.8, "mean_longitudinal_optical_phonon_meV": 89}, "masses_of_one_band_and_valley_in_HSE06": {"electron": {"density_of_states": 0.36, "harmonic_mean": 0.36}, "hole": {"density_of_states": 2.3, "harmonic_mean": 0.86}}}, "notes_on_the_results": {"notes_with_values_in_HSE06_unless_they_name_another_method": ["Ga_Mg(0) is never the lowest charge (a negative U), by at least 0.24 eV: +1 and -1 are equal at 5.69 eV from the valence band's edge."]}, "run_times": ["HSE06 relaxation and search for lower electronic states in our DFT code, 3 runs (160 atoms): 17 to 21 s each on one H100.", "HSE06 in our DFT code: both charges' relaxations, the points of both curves, and the searches for lower electronic states (160 atoms): 149 s on one H100.", "HSE06 relaxation of the perfect supercell, and band edges in the primitive cell, in our DFT code (160 atoms): 14 s on one H200.", "HSE06 electron–phonon couplings with the band edges in our DFT code (160 atoms): 75 s on one H100.", "DD-r²SCAN in our DFT code: both charges' relaxations, the points of both curves, and the searches for lower electronic states (160 atoms): 218 s on one H100.", "DD-r²SCAN relaxation of the perfect supercell, and band edges in the primitive cell, in our DFT code (160 atoms): 20 s on one H200.", "HISS in our DFT code: both charges' relaxations, the points of both curves, and the searches for lower electronic states (160 atoms): 193 s on one H100.", "HISS relaxation of the perfect supercell, and band edges in the primitive cell, in our DFT code (160 atoms): 35 s on one H200.", "r²SCAN in our DFT code: both charges' relaxations, the points of both curves, and the searches for lower electronic states (160 atoms): 709 s on 32 vCPUs (AMD EPYC 9755).", "r²SCAN relaxation of the perfect supercell, and band edges in the primitive cell, in our DFT code (160 atoms): 13 s on 32 vCPUs (AMD EPYC)."]}